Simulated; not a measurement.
{"series": "Core levels of the products of the adsorption of single atoms on α-quartz SiO₂(0001) with 9.7 geminal silanols per nm²", "what_changes": "the element", "about": "These values are gathered from the members' own records, and the series may have further members that aren't given here. A pair of members is compared in the methods that have both. The methods disagree on it if two put it in opposite orders, each by more than any stated margin, and it's otherwise too close to tell if one is within that margin. Signs are counted likewise. A percentage is null where the mean size is within the margin. Agreement between methods doesn't show that they're right.", "quantities": [{"quantity": "shift from the substrate's own line, of a surface atom that the species has changed, in eV", "methods_and_checks": ["Plane-wave PAW DFT in VASP 6.6.1, as the difference of total energies with and without a core hole, corrected on a surface for the hole's periodic images. Each functional takes the same structure, which r²SCAN+rVV10 in our DFT code relaxed, mostly from a learned potential's proposal. Each element's binding energies are tied to one measured line, so the functionals' agreement on their size shows little, and it's their changes between members that test them. The runs have a frozen core, and on our test molecules r²SCAN's 2p shifts of Al, Si, P and S were on average 6 to 7% larger than all-electron PySCF's, by up to 0.6 eV, and some metals' were off by as large a share or more. A small shift whose initial- and final-state parts nearly cancel can be off by a larger one. A member with unlike atoms of an element gives the sort that its note names. Unless the quantity names an element, that atom can be of another element from one member to the next, as the one that binds comes first. Outside metals each face has its own zero, its vacuum level, so a change of binding energy between faces includes that of their potentials, and spectra wouldn't show it as it stands. Members can differ in their site and coverage, and their own records have the known errors."], "members": [{"member": "O", "note": "2p3/2 of surface Si bonded to 3 O, and to O of the species; its sort is unchecked against measurements", "r²SCAN": -0.06, "HSE06": -0.04, "PBEsol": -0.05}, {"member": "S", "note": "2p3/2 of surface Si bonded to 3 O, and to S of the species; its sort is unchecked against measurements", "r²SCAN": -0.45, "HSE06": -0.41, "PBEsol": -0.41}], "agreement": {"margin": 0.1, "all methods": {"on_each_member's_sign": {"agree": 1, "disagree": 0, "too_close_to_tell": 1}, "on_each_pair's_order": {"agree": 1, "disagree": 0}}, "HSE06 against r²SCAN": {"on_each_member's_sign": {"agree": 1, "disagree": 0, "too_close_to_tell": 1}, "on_each_pair's_order": {"agree": 1, "disagree": 0}, "mean_difference": 0.03, "mean_absolute_difference_as_percent_of_the_mean_size": 11.8, "mean_absolute_difference_in_changes_between_members_as_percent_of_their_mean_size": 5.1}, "PBEsol against r²SCAN": {"on_each_member's_sign": {"agree": 1, "disagree": 0, "too_close_to_tell": 1}, "on_each_pair's_order": {"agree": 1, "disagree": 0}, "mean_difference": 0.025, "mean_absolute_difference_as_percent_of_the_mean_size": 9.8, "mean_absolute_difference_in_changes_between_members_as_percent_of_their_mean_size": 7.7}}}]}